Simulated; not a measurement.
{"formula": "Cs4FeSe4", "space_group": "P4_2/nmc", "property": "band gap", "method": {"name": "HSE06, without phonons or spin–orbit coupling", "program": "dft", "known_error": "In our tests on 44 magnetic insulators of 3d metals, HSE06 missed the measured gap, mostly an edge of absorption, by 0.7 eV on average, and was usually too wide."}, "notes": ["The least direct gap is taken within one spin.", "HSE06 can open a false gap in a magnetic chalcogenide, pnictide or intermetallic compound of V, Cr, Fe, Co or Ni that is really a metal, or make a real gap far too wide: in one of our tests three times the measured one.", "The remaining notes are on the crystal's structure and ground state.", "r²SCAN+rVV10 can choose the wrong magnetic order, or give one to a crystal that really has none."], "caution": "The crystal's structure or ground state is in some doubt; see the notes after the results.", "structure": {"origin_choice": 2, "cell": {"a": 9.906, "c": 7.222}, "sites": [["Cs", "8g", 0.25, 0.0264, 0.5977], ["Fe", "2a", 0.75, 0.25, 0.75], ["Se", "8g", 0.25, 0.5456, 0.0891]], "relaxed_in": "r²SCAN+rVV10", "starting_structure": "a calculated one from the Alexandria database"}, "values": {"band_gap_eV": 0.46, "gap_type": "indirect", "valence_top_at": "M", "conduction_bottom_at": "Z", "least_direct_gap_eV": 0.55, "least_direct_gap_at": "Z"}, "ground_state": {"method": "r²SCAN+rVV10", "program": "dft", "energy_above_hull_meV_per_atom": 77, "band_gap_eV": 0.1, "magnetic_order": "ferromagnetic"}, "notes_on_the_results": {"notes": ["Both edges belong to the majority spin.", "The remaining notes are on the crystal's structure and ground state.", "Calculated moments can open a gap as narrow as this crystal's in one that is really a metal, as r²SCAN's do in TaSe₂, though a real gap may also be wider."]}, "run_times": {"this_property": ["HSE06 single point with band energies, 3 runs (18 atoms, 3×3×3 k-mesh, spin-polarised): from 1.7 min (bands at 7 k-points) to 1.8 min (bands at 5 k-points) on 32 vCPUs (Intel Xeon), summing to 5.1 min.", "PBEsol+U single point, 3 runs (18 atoms, 4 k-points, spin-polarised): 16 to 27 s each on 4 vCPUs (Intel Xeon), summing to 60 s.", "PBEsol+U search for the lowest filling of the orbitals (18 atoms, 4 k-points, spin-polarised, light settings): 23 s on 4 vCPUs (Intel Xeon).", "Together these used 2.8 vCPU-hours."]}}